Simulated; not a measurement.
{"formula": "Sr4GeN4", "space_group": "P2_1/c", "property": "effective masses", "method": {"name": "r²SCAN without spin–orbit coupling or phonons, as the bare bands' conductivity masses, averaged over each edge's carriers at 300 K", "program": "The DFT code and BoltzTraP2 26.3.1", "known_error": "We have no test on bands as narrow as its holes', whose masses depend strongly on the functional, and whose real carriers often hop as small polarons, while in our tests the electrons' masses of 12 semiconductors were 8% off HSE06's."}, "notes": ["A carrier's mass is the harmonic mean over directions.", "The distance to the next band is the least at one k-point, among the states within 0.1 eV of the edge.", "A density-of-states mass gives the effective density of states at 300 K, and can lie under the conductivity mass where a band isn't parabolic.", "Coordinates of k are in the reciprocal axes of the conventional cell.", "The remaining notes are on the crystal's structure and ground state.", "The gap in r²SCAN is typically 20 to 30% too narrow, by our tests."], "caution": "Some of these results are doubtful; see the notes after them.", "structure": {"cell": {"a": 9.773, "b": 6.408, "c": 11.683, "beta": 115.85}, "sites": [["Sr", "4e", 0.044, 0.081, 0.3753], ["Sr", "4e", 0.1548, 0.0792, 0.151], ["Sr", "4e", 0.3547, 0.6489, 0.2291], ["Sr", "4e", 0.4198, 0.2445, 0.4568], ["Ge", "4e", 0.2314, 0.6468, 0.4483], ["N", "4e", 0.0934, 0.7469, 0.511], ["N", "4e", 0.1644, 0.0708, 0.824], ["N", "4e", 0.2987, 0.6211, 0.884], ["N", "4e", 0.3979, 0.5299, 0.6047]], "relaxed_in": "r²SCAN", "starting_structure": "a calculated one from the Open Quantum Materials Database"}, "values": {"electron_mass_mₑ": 0.34, "electron_masses_by_direction_mₑ": {"along c": 0.28, "along b": 0.37, "normal to the bc plane": 0.39}, "electron_density_of_states_mass_mₑ": 0.33, "effective_density_of_conduction_states_at_300_K_per_cm3": 4.7e+18, "conduction_bottom_at": "Γ", "distance_to_the_next_conduction_band_eV": 1.14, "hole_mass_mₑ": 6.0, "hole_masses_by_direction_mₑ": {"along b": 3.7, "at 20° from [101]": 6.7, "at 9° from [10−1]": 12}, "hole_density_of_states_mass_mₑ": 5.0, "effective_density_of_valence_states_at_300_K_per_cm3": 2.8e+20, "valence_top_at": "zone-boundary point k = (0.5, 0, 0)", "distance_to_the_next_valence_band_eV": 0.0}, "ground_state": {"method": "r²SCAN", "program": "dft", "energy_above_hull_meV_per_atom": 0, "magnetic_order": "none"}, "notes_on_the_results": {"notes": ["A check of the slopes at some points suggests that the interpolation makes the holes about 8% too heavy.", "The remaining notes are on the crystal's structure and ground state.", "Learned potentials relaxed some other structures of this formula and put them higher, and DFT didn't calculate them, so one may still be lower."]}, "run_times": {"this_property": ["r²SCAN single point with band energies, 6 runs (36 atoms, 18 k-points): from 18 s (bands at 33 k-points) to 85 s (bands at 320 k-points) on 16 vCPUs (AMD EPYC), summing to 5.8 min.", "BoltzTraP2, band interpolation and Boltzmann transport (36 atoms, 14 bands, 399 irreducible k-points): 22 s on 4 vCPUs (AMD EPYC).", "Together these used 94 vCPU-minutes."]}}